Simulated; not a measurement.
{"formula": "C2H8Cl6CuNZr", "space_group": "P2_1/c", "property": "refractive index and optical absorption", "method": {"name": "r²SCAN+rVV10 by independent particles, moved to HSE06's gap, without excitons, local fields, phonons or spin–orbit coupling", "program": "dft", "known_error": "In our tests on 54 crystals with direct gaps over 1.2 eV, it missed the refractive index measured below the gap by 3% on average, while Abbe numbers were about a quarter too high, and absorption near the edge was often only half the measured."}, "notes": ["Local fields would lower the index and the absorption most for light polarised perpendicular to its chains.", "The onsets share the error of HSE06's gap. In our tests on nine compounds of Cu with an early transition metal, HSE06 was usually too wide, by 0.3 eV on average, and in two such oxides of Ag it was within 0.25.", "The remaining notes are on the crystal's structure and ground state.", "r²SCAN binds monovalent Cu in halides too weakly against divalent Cu and the metal, by 0.3 to 0.5 eV for each Cu atom in our tests against measurement. So it makes the real CuCl, CuBr and CuI unstable, and halides with less Cu too stable.", "r²SCAN+rVV10 puts Cu's and Ag's filled d levels too high, so such a compound's gap is typically 0.6 to 1.1 eV too narrow, and can close."], "values": {"refractive_index_at_long_wavelengths": 1.81, "electronic_permittivity": 3.28, "refractive_index_at_589_nm": 1.86, "refractive_index_at_589_nm_by_polarisation": {"perpendicular to the bc plane": 1.81, "along b": 1.82, "along c": 1.96}, "birefringence_at_long_wavelengths": 0.111, "birefringence_at_589_nm": 0.15, "abbe_number": 20, "onset_of_direct_absorption_at_1_per_μm_eV": 3.66, "onset_above_band_gap_eV": 0.0, "onset_of_direct_absorption_at_10_per_μm_eV": 3.78, "direct_absorption_at_589_nm_per_μm": 0, "efficiency_of_an_ideal_solar_cell_0.5_μm_thick_by_direct_absorption_percent": 0.7}, "structure": {"cell": {"a": 10.099, "b": 9.415, "c": 12.44, "beta": 109.29}, "sites": [["N", "4e", 0.1695, 0.1893, 0.3027], ["H", "4e", 0.0954, 0.2317, 0.7793], ["H", "4e", 0.115, 0.0957, 0.2973], ["H", "4e", 0.1742, 0.1675, 0.136], ["H", "4e", 0.1959, 0.2021, 0.477], ["H", "4e", 0.3006, 0.2114, 0.7246], ["H", "4e", 0.3382, 0.1236, 0.4437], ["H", "4e", 0.3251, 0.1012, 0.2448], ["H", "4e", 0.313, 0.1887, 0.9313], ["Cu", "4e", 0.2411, 0.6975, 0.232], ["Zr", "4e", 0.2532, 0.7427, 0.5009], ["C", "4e", 0.2484, 0.1866, 0.2207], ["C", "4e", 0.2612, 0.2087, 0.423], ["Cl", "4e", 0.0547, 0.5992, 0.8969], ["Cl", "4e", 0.094, 0.6516, 0.6056], ["Cl", "4e", 0.1495, 0.5615, 0.3441], ["Cl", "4e", 0.3576, 0.5674, 0.1416], ["Cl", "4e", 0.3915, 0.6649, 0.8826], ["Cl", "4e", 0.4294, 0.5737, 0.5988]], "relaxed_in": "r²SCAN+rVV10", "starting_structure": "a measured one from the Crystallography Open Database"}, "ground_state": {"method": "r²SCAN+rVV10", "program": "dft", "energy_above_hull_meV_per_atom": 39, "magnetic_order": "none"}, "notes_on_the_results": {"notes": ["Every transition is moved up by 1.24 eV, which makes the least direct gap 3.66 eV, as in HSE06. That is also its band gap.", "The transition across r²SCAN+rVV10's least direct gap, at Γ, is weak: its Kane energy 2|p|²/m is 0.10 eV, as a mean over polarisations. Several states lie at each end, and the Kane energy is summed over those at one end. The first transition at that point whose mean Kane energy is 1 eV or more lies 2.22 eV higher.", "The polarisations' onsets lie close together: their spread, from where one reaches 1 per μm to where all do, is 0.02 eV.", "Up to 11 eV, the mean ε₂, smoothed by 0.1 eV, has 5 peaks, of which the lowest in energy and the most prominent are 2.4 at 4.0 eV, 3.9 at 6.1 eV, 2.7 at 8.2 eV and 3.1 at 9.3 eV."]}, "run_times": {"this_property": ["HSE06 single point with band energies (76 atoms, 6 k-points, bands at 6 k-points): 57 s on 32 vCPUs (AMD EPYC).", "r²SCAN+rVV10 single point with independent-particle optics (76 atoms, 3×3×3 k-mesh, 441 bands, k·p interpolation between the k-points): 97 s on 16 vCPUs (AMD EPYC).", "r²SCAN+rVV10 single point with independent-particle optics (76 atoms, 3×3×3 k-mesh, 1 k-point for the optics, 128 empty bands): 67 s on 16 vCPUs (AMD EPYC).", "Together these used 74 vCPU-minutes."]}}